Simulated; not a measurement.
{"formula": "SrFePtO6", "space_group": "P312", "property": "Bader charges", "method": {"name": "r²SCAN, with Bader's analysis of the density", "program": "our DFT code", "known_error": "In our tests on over 100 crystals, our DFT code's and VASP's mean charges of an element differed by 0.01 e in the median, and by about 0.3 e at most, in perchlorates, where our DFT code's match a calculation with all the electrons."}, "notes": ["A Bader charge is not an oxidation state: in a salt it's usually smaller, and in an alloy it also counts how the atoms share the space.", "Our own script averages the atoms' charges, and gives any maximum of the density on a bond between two like atoms of a non-metal or metalloid to those atoms.", "The values leave out spin–orbit coupling.", "The remaining notes are on the crystal's structure and ground state.", "With spin–orbit coupling a gap in r²SCAN is usually too narrow, so it needn't be nearer the real one than the gap without.", "r²SCAN can choose the wrong magnetic order, or give one to a crystal that really has none."], "caution": "The crystal's structure or ground state is in some doubt; see the notes after the results.", "values": {"mean_charges_e": {"Sr": 1.71, "Fe": 1.95, "Pt": 1.84, "O": -0.92}, "mean_basin_volumes_Å3": {"Sr": 17.6, "Fe": 6.2, "Pt": 12.1, "O": 13.9}}, "structure": {"cell": {"a": 5.059, "c": 5.377}, "sites": [["Sr", "1a", 0, 0, 0], ["Fe", "1d", "1/3", "2/3", 0.5], ["Pt", "1f", "2/3", "1/3", 0.5], ["O", "6l", 0.0181, 0.3837, 0.6938]], "relaxed_in": "r²SCAN", "starting_structure": "a calculated one from the Alexandria database"}, "ground_state": {"method": "r²SCAN", "program": "our DFT code", "energy_above_hull_meV_per_atom": 51, "magnetic_order": "antiferromagnetic", "kind_of_order_is_decided_in_this_method": false}, "notes_on_the_results": {"notes": ["The remaining notes are on the crystal's structure and ground state.", "The magnetic order is undecided, since the states that were compared may fill their orbitals differently.", "In its magnetic order, a distortion strains the crystal by up to 0.9% and shifts atoms by up to 0.01 Å, which is averaged out in the structure that is given.", "Without a U, the gap in r²SCAN of a compound with moments on an open d shell can be several times too narrow."]}, "run_times": {"this_property": ["Our DFT code, r²SCAN single point with Bader charges (18 atoms, 500 k-points, spin-polarised): 2.2 min on 16 vCPUs (AMD EPYC)."]}}